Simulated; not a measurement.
{"material": "monolayer PtTe₂ on RuO₂(110)", "family": "contacts to monolayer semiconductors", "design": {"channel": "1T-PtTe2", "contact": "RuO2", "face": null}, "system": "monolayer PtTe₂ on RuO₂(110)", "channel": "PtTe₂", "contact": "RuO₂", "contact_structure": "rutile", "contact_face": "(110)", "method": "One unstrained sheet on a slab of the contact, relaxed in r²SCAN+rVV10 by our DFT code, with 0.1 eV of Gaussian smearing, from a structure that the learned potential PET-MAD had chosen and relaxed. The free sheet's HSE06 band edges, with spin–orbit shifts from r²SCAN in VASP, are placed by the electrostatic potential at the sheet's innermost atoms. The values are the cells' weighted mean.", "check_against_measurements": {"summary": "Against published spectra of 18 monolayers on clean conductors (such as those of Bruix et al.), hole barriers were 0.20 eV off (root mean square, and 0.64 at worst), and the change from one channel to another 0.13 eV off, while three monolayer transistors' electron barriers (Xing et al. and Liu et al.) were 0.16 to 0.63 eV under the calculated ones. The change from one contact to another is much less sure: in those spectra it was 0.23 eV off, no better than predicting no change (0.20), and in devices, mostly of thicker flakes that were calculated as one sheet, it was 0.34 eV off against 0.42, a gain that rests on one laboratory's series, with only 5 of 14 large calculated changes measured at half their size or more. One more measured contact gave no result, as its relaxation didn't settle. A later comparison, with one spectrum each of MoSSe, WSSe, PtTe₂, phosphorene, arsenene and PbI₂ (such as that of Sakano et al.), was worse: their hole barriers were 0.38 eV off (0.73 for phosphorene), and a change of channel 0.41 eV, against 0.73 for predicting none. Beyond those, only the dichalcogenides of Mo and W, PtSe₂, InSe and GaSe were compared. The other properties, the metallic compounds and most of the other contacts weren't.", "properties": {"electron barrier": {"bar": "missed, with an error of 0.23 eV in a change of contact in spectra, against 0.20 for predicting no change, though it met the bar in devices and, over all the spectra, for a change of channel", "least_change_taken_as_resolved": "0.45 eV"}, "hole barrier": {"bar": "missed, with an error of 0.23 eV in a change of contact in spectra, against 0.20 for predicting no change, though it met the bar in devices and, over all the spectra, for a change of channel", "least_change_taken_as_resolved": "0.45 eV"}}, "failed": {"a barrier's change between two contacts, against spectra": "an error in a change of 0.23 eV, against a bar of 0.40 and 0.20 for predicting no change, though it beat that against devices"}}, "limits": "This is an ideal, clean and static contact to an undoped sheet, unlike a metal that is evaporated straight onto one. The free sheet's edges are moved rigidly, which leaves out the contact's screening of the gap and the mixing of their states. Barriers read from transistors can be far lower. Only pure Fe, Co and Ni have spin, and no charge density wave is looked for, though a contact's free top layer can relax into one. The sheet can shift one thin slab's work function by up to about 0.3 eV.", "caution": "Some of these results are doubtful; see the notes after them.", "definitions": "The electron barrier is the sheet's conduction edge less the Fermi level, and the hole barrier the Fermi level less its valence edge. The spacing is between the two facing planes of atoms. The work of separation parts the two without letting either relax.", "free_sheet": {"structure": "1T", "lattice_A": [3.959, 3.959], "ionisation_energy_eV": 4.578, "electron_affinity_eV": 3.926}, "values": {"electron_barrier_eV": 0.833, "hole_barrier_eV": -0.182, "work_function_of_slab_underside_eV": 5.48, "vacuum_level_change_on_adding_sheet_eV": -0.821, "rigid_work_of_separation_J_per_m2": 0.769, "spacing_between_outer_planes_A": 1.971}, "cells": [{"contact_thickness": "9 planes", "contact_strains": [-0.0156, -0.0334], "area_A2": 149.28, "weight": 0.5, "values": {"electron_barrier_eV": 0.86, "hole_barrier_eV": -0.209, "work_function_of_slab_underside_eV": 5.481, "vacuum_level_change_on_adding_sheet_eV": -0.804, "rigid_work_of_separation_J_per_m2": 0.79, "spacing_between_outer_planes_A": 1.947}, "largest_force_eV_per_A": 0.028, "structure_from_learned_potential": {"cell_A": [[0.0, 6.856, 0.0], [-21.772, -3.428, 0.0], [0.0, 0.0, 27.814]], "symbols": ["Te", "Pt", "Te", "Te", "Pt", "Te", "Te", "Pt", "Te", "Te", "Pt", "Te", "Te", "Pt", "Te", "Te", "Pt", "Te", "Te", "Pt", "Te", "Te", "Pt", "Te", "Te", "Pt", "Te", "Te", "Pt", "Te", "Te", "Pt", "Te", "O", "O", "O", "O", "O", "O", "O", "O", "O", "O", "O", "O", "O", "O", "O", "O", "O", "O", "O", "O", "O", "O", "O", "O", "Ru", "Ru", "Ru", "Ru", "Ru", "Ru", "Ru", "Ru", "Ru", "Ru", "Ru", "Ru", "Ru", "Ru", "Ru", "Ru", "O", "O", "O", "O", "O", "O", "O", "O", "O", "O", "O", "O", "O", "O", "O", "O", "O", "O", "O", "O", "O", "O", "O", "O", "O", "O", "O", "O", "O", "O", "O", "O", "Ru", "Ru", "Ru", "Ru", "Ru", "Ru", "Ru", "Ru", "Ru", "Ru", "Ru", "Ru", "Ru", "Ru", "Ru", "Ru", "O", "O", "O", "O", "O", "O", "O", "O", "O", "O", "O", "O", "O", "O", "O", "O", "O", "O", "O", "O", "O", "O", "O", "O", "O", "O", "O", "O", "O", "O", "O", "O", "Ru", "Ru", "Ru", "Ru", "Ru", "Ru", "Ru", "Ru", "Ru", "Ru", "Ru", "Ru", "Ru", "Ru", "Ru", "Ru", "O", "O", "O", "O", "O", "O", "O", "O"], "positions_A": [[-33.161, 1.667, 20.445], [-33.149, 3.933, 18.983], [-31.176, 2.711, 17.528], [-29.261, 1.653, 20.583], [-29.22, 3.907, 19.103], [-27.098, 2.855, 17.886], [-31.233, 5.058, 20.495], [-31.182, 7.344, 19.068], [-29.155, 6.227, 17.818], [-25.215, 1.754, 20.814], [-25.229, 4.058, 19.431], [-23.215, 2.991, 18.08], [-27.386, 5.137, 20.647], [-27.175, 7.442, 19.3], [-25.163, 6.302, 17.951], [-21.288, 1.892, 20.792], [-21.207, 4.146, 19.364], [-19.314, 2.952, 17.867], [-23.202, 5.229, 20.809], [-23.22, 7.527, 19.385], [-21.235, 6.436, 17.916], [-17.178, 1.849, 20.516], [-17.251, 4.119, 19.06], [-15.286, 2.96, 17.543], [-19.081, 5.247, 20.67], [-19.281, 7.583, 19.348], [-17.31, 6.44, 17.737], [-13.279, 1.606, 20.518], [-13.383, 3.955, 19.16], [-11.414, 2.826, 17.646], [-15.312, 5.276, 20.514], [-15.287, 7.497, 19.01], [-13.356, 6.247, 17.653], [-2.694, 5.534, 16.027], [-0.033, -0.047, 15.784], [-5.399, 4.315, 15.762], [-8.143, 3.106, 15.93], [-10.83, 1.677, 15.868], [-13.636, 0.519, 15.891], [-16.33, -0.957, 15.919], [-19.096, -2.134, 15.839], [-0.534, 4.467, 14.635], [-19.587, 2.356, 14.629], [-3.212, 3.253, 14.627], [-5.963, 1.964, 14.648], [-8.644, 0.689, 14.613], [-11.419, -0.629, 14.643], [-14.126, -1.914, 14.649], [-16.872, 3.627, 14.607], [-2.233, 1.038, 14.682], [-21.268, -1.102, 14.589], [-4.895, -0.187, 14.644], [-7.635, 5.371, 14.61], [-10.369, 4.069, 14.645], [-13.087, 2.776, 14.633], [-15.85, 1.464, 14.611], [-18.542, 0.181, 14.647], [-1.427, 6.158, 14.655], [-20.429, -2.796, 14.6], [-4.008, 4.978, 14.658], [-6.777, 3.685, 14.571], [-9.512, 2.372, 14.584], [-12.242, 1.076, 14.585], [-14.985, -0.215, 14.588], [-17.71, -1.539, 14.595], [-1.366, 2.754, 14.496], [-20.424, 0.622, 14.514], [-4.081, 1.542, 14.508], [-6.781, 0.228, 14.499], [-9.52, -1.04, 14.607], [-12.25, 4.499, 14.504], [-14.985, 3.197, 14.603], [-17.716, 1.91, 14.492], [-2.722, 5.571, 13.311], [0.0, 0.0, 13.311], [-5.443, 4.285, 13.311], [-8.165, 3.0, 13.311], [-10.886, 1.714, 13.311], [-13.608, 0.428, 13.311], [-16.329, -0.857, 13.311], [-19.051, -2.143, 13.311], [-4.082, 1.5, 12.629], [-1.361, 2.785, 12.629], [-6.804, 0.214, 12.629], [-9.525, -1.071, 12.629], [-12.247, 4.5, 12.629], [-14.968, 3.214, 12.629], [-17.69, 1.928, 12.629], [-20.412, 0.643, 12.629], [-1.89, 0.441, 11.366], [-20.941, -1.702, 11.366], [-4.612, 6.012, 11.366], [-7.333, 4.726, 11.366], [-10.055, 3.441, 11.366], [-12.776, 2.155, 11.366], [-15.498, 0.87, 11.366], [-18.22, -0.416, 11.366], [-3.553, 3.844, 11.366], [-0.831, 5.13, 11.366], [-6.274, 2.558, 11.366], [-8.996, 1.273, 11.366], [-11.717, -0.013, 11.366], [-14.439, -1.298, 11.366], [-17.16, -2.584, 11.366], [-19.882, 2.987, 11.366], [-2.722, 2.143, 11.364], [0.0, 3.428, 11.364], [-5.443, 0.857, 11.364], [-8.165, -0.428, 11.364], [-10.886, -1.714, 11.364], [-13.608, 3.857, 11.364], [-16.329, 2.571, 11.364], [-19.051, 1.286, 11.364], [-2.722, 5.571, 11.364], [0.0, 0.0, 11.364], [-5.443, 4.285, 11.364], [-8.165, 3.0, 11.364], [-10.886, 1.714, 11.364], [-13.608, 0.428, 11.364], [-16.329, -0.857, 11.364], [-19.051, -2.143, 11.364], [-4.082, 1.5, 10.075], [-1.361, 2.785, 10.075], [-6.804, 0.214, 10.075], [-9.525, -1.071, 10.075], [-12.247, 4.5, 10.075], [-14.968, 3.214, 10.075], [-17.69, 1.928, 10.075], [-20.412, 0.643, 10.075], [-5.443, 4.285, 9.441], [-2.722, 5.571, 9.441], [-8.165, 3.0, 9.441], [-10.886, 1.714, 9.441], [-13.608, 0.428, 9.441], [-16.329, -0.857, 9.441], [-19.051, -2.143, 9.441], [0.0, 0.0, 9.441], [-3.251, 3.227, 8.085], [-0.53, 4.512, 8.085], [-5.973, 1.941, 8.085], [-8.694, 0.655, 8.085], [-11.416, -0.63, 8.085], [-14.137, -1.916, 8.085], [-16.859, 3.655, 8.085], [-19.58, 2.37, 8.085], [-4.914, -0.227, 8.085], [-2.192, 1.059, 8.085], [-7.635, 5.344, 8.085], [-10.357, 4.058, 8.085], [-13.078, 2.773, 8.085], [-15.8, 1.487, 8.085], [-18.521, 0.202, 8.085], [-21.243, -1.084, 8.085], [-4.082, 4.928, 8.153], [-1.361, 6.214, 8.153], [-6.804, 3.642, 8.153], [-9.525, 2.357, 8.153], [-12.247, 1.071, 8.153], [-14.968, -0.214, 8.153], [-17.69, -1.5, 8.153], [-20.412, -2.785, 8.153], [-4.082, 1.5, 8.153], [-1.361, 2.785, 8.153], [-6.804, 0.214, 8.153], [-9.525, -1.071, 8.153], [-12.247, 4.5, 8.153], [-14.968, 3.214, 8.153], [-17.69, 1.928, 8.153], [-20.412, 0.643, 8.153], [-5.443, 4.285, 7.0], [-2.722, 5.571, 7.0], [-8.165, 3.0, 7.0], [-10.886, 1.714, 7.0], [-13.608, 0.428, 7.0], [-16.329, -0.857, 7.0], [-19.051, -2.143, 7.0], [0.0, 0.0, 7.0]]}, "structure_after_dft": {"cell_A": [[0.0, 6.856, 0.0], [-21.772, -3.428, 0.0], [0.0, 0.0, 27.814]], "symbols": ["Te", "Pt", "Te", "Te", "Pt", "Te", "Te", "Pt", "Te", "Te", "Pt", "Te", "Te", "Pt", "Te", "Te", "Pt", "Te", "Te", "Pt", "Te", "Te", "Pt", "Te", "Te", "Pt", "Te", "Te", "Pt", "Te", "Te", "Pt", "Te", "O", "O", "O", "O", "O", "O", "O", "O", "O", "O", "O", "O", "O", "O", "O", "O", "O", "O", "O", "O", "O", "O", "O", "O", "Ru", "Ru", "Ru", "Ru", "Ru", "Ru", "Ru", "Ru", "Ru", "Ru", "Ru", "Ru", "Ru", "Ru", "Ru", "Ru", "O", "O", "O", "O", "O", "O", "O", "O", "O", "O", "O", "O", "O", "O", "O", "O", "O", "O", "O", "O", "O", "O", "O", "O", "O", "O", "O", "O", "O", "O", "O", "O", "Ru", "Ru", "Ru", "Ru", "Ru", "Ru", "Ru", "Ru", "Ru", "Ru", "Ru", "Ru", "Ru", "Ru", "Ru", "Ru", "O", "O", "O", "O", "O", "O", "O", "O", "O", "O", "O", "O", "O", "O", "O", "O", "O", "O", "O", "O", "O", "O", "O", "O", "O", "O", "O", "O", "O", "O", "O", "O", "Ru", "Ru", "Ru", "Ru", "Ru", "Ru", "Ru", "Ru", "Ru", "Ru", "Ru", "Ru", "Ru", "Ru", "Ru", "Ru", "O", "O", "O", "O", "O", "O", "O", "O"], "positions_A": [[-33.261, 1.974, 20.492], [-33.248, 4.243, 19.03], [-31.279, 3.031, 17.587], [-29.304, 1.989, 20.526], [-29.291, 4.245, 19.08], [-27.188, 3.205, 17.823], [-31.303, 5.362, 20.5], [-31.288, 7.674, 19.099], [-29.295, 6.557, 17.846], [-25.304, 2.026, 20.739], [-25.288, 4.359, 19.4], [-23.274, 3.284, 18.073], [-27.427, 5.484, 20.603], [-27.229, 7.773, 19.205], [-25.195, 6.595, 17.938], [-21.335, 2.149, 20.8], [-21.27, 4.399, 19.373], [-19.369, 3.171, 17.901], [-23.277, 5.505, 20.769], [-23.269, 7.811, 19.364], [-21.273, 6.698, 17.94], [-17.258, 2.108, 20.555], [-17.342, 4.359, 19.094], [-15.366, 3.172, 17.608], [-19.163, 5.456, 20.713], [-19.329, 7.81, 19.406], [-17.435, 6.705, 17.78], [-13.38, 1.882, 20.549], [-13.46, 4.215, 19.199], [-11.523, 3.158, 17.697], [-15.399, 5.503, 20.543], [-15.382, 7.741, 19.071], [-13.448, 6.509, 17.747], [-2.73, 5.537, 16.056], [-0.013, -0.072, 15.728], [-5.4, 4.316, 15.744], [-8.126, 3.049, 15.91], [-10.837, 1.663, 15.851], [-13.675, 0.577, 15.88], [-16.312, -0.957, 15.86], [-19.125, -2.077, 15.898], [-0.532, 4.465, 14.62], [-19.584, 2.365, 14.652], [-3.225, 3.255, 14.632], [-5.953, 1.96, 14.622], [-8.652, 0.687, 14.621], [-11.42, -0.622, 14.662], [-14.117, -1.898, 14.69], [-16.873, 3.628, 14.642], [-2.211, 1.022, 14.683], [-21.272, -1.103, 14.582], [-4.897, -0.202, 14.606], [-7.629, 5.353, 14.632], [-10.348, 4.06, 14.666], [-13.082, 2.774, 14.652], [-15.837, 1.471, 14.629], [-18.532, 0.167, 14.643], [-1.436, 6.137, 14.666], [-20.411, -2.782, 14.619], [-3.998, 4.984, 14.671], [-6.77, 3.675, 14.576], [-9.539, 2.355, 14.621], [-12.237, 1.08, 14.608], [-14.989, -0.21, 14.607], [-17.708, -1.548, 14.631], [-1.371, 2.753, 14.508], [-20.418, 0.621, 14.556], [-4.069, 1.525, 14.519], [-6.784, 0.222, 14.526], [-9.519, -1.045, 14.628], [-12.239, 4.496, 14.523], [-14.977, 3.209, 14.673], [-17.708, 1.905, 14.505], [-2.722, 5.571, 13.327], [0.0, 0.0, 13.327], [-5.443, 4.285, 13.327], [-8.165, 3.0, 13.327], [-10.886, 1.714, 13.327], [-13.608, 0.428, 13.327], [-16.329, -0.857, 13.327], [-19.051, -2.143, 13.327], [-4.082, 1.5, 12.647], [-1.361, 2.785, 12.647], [-6.804, 0.214, 12.647], [-9.525, -1.071, 12.647], [-12.247, 4.5, 12.647], [-14.968, 3.214, 12.647], [-17.69, 1.928, 12.647], [-20.412, 0.643, 12.647], [-1.89, 0.441, 11.396], [-20.941, -1.702, 11.396], [-4.612, 6.012, 11.396], [-7.333, 4.726, 11.396], [-10.055, 3.441, 11.396], [-12.776, 2.155, 11.396], [-15.498, 0.87, 11.396], [-18.22, -0.416, 11.396], [-3.553, 3.844, 11.396], [-0.831, 5.13, 11.396], [-6.274, 2.558, 11.396], [-8.996, 1.273, 11.396], [-11.717, -0.013, 11.396], [-14.439, -1.298, 11.396], [-17.16, -2.584, 11.396], [-19.882, 2.987, 11.396], [-2.722, 2.143, 11.39], [0.0, 3.428, 11.39], [-5.443, 0.857, 11.39], [-8.165, -0.428, 11.39], [-10.886, -1.714, 11.39], [-13.608, 3.857, 11.39], [-16.329, 2.571, 11.39], [-19.051, 1.286, 11.39], [-2.722, 5.571, 11.39], [0.0, 0.0, 11.39], [-5.443, 4.285, 11.39], [-8.165, 3.0, 11.39], [-10.886, 1.714, 11.39], [-13.608, 0.428, 11.39], [-16.329, -0.857, 11.39], [-19.051, -2.143, 11.39], [-4.082, 1.5, 10.101], [-1.361, 2.785, 10.101], [-6.804, 0.214, 10.101], [-9.525, -1.071, 10.101], [-12.247, 4.5, 10.101], [-14.968, 3.214, 10.101], [-17.69, 1.928, 10.101], [-20.412, 0.643, 10.101], [-5.443, 4.285, 9.49], [-2.722, 5.571, 9.49], [-8.165, 3.0, 9.49], [-10.886, 1.714, 9.49], [-13.608, 0.428, 9.49], [-16.329, -0.857, 9.49], [-19.051, -2.143, 9.49], [0.0, 0.0, 9.49], [-3.251, 3.227, 8.119], [-0.53, 4.512, 8.119], [-5.973, 1.941, 8.119], [-8.694, 0.655, 8.119], [-11.416, -0.63, 8.119], [-14.137, -1.916, 8.119], [-16.859, 3.655, 8.119], [-19.58, 2.37, 8.119], [-4.914, -0.227, 8.119], [-2.192, 1.059, 8.119], [-7.635, 5.344, 8.119], [-10.357, 4.058, 8.119], [-13.078, 2.773, 8.119], [-15.8, 1.487, 8.119], [-18.521, 0.202, 8.119], [-21.243, -1.084, 8.119], [-4.082, 4.928, 8.191], [-1.361, 6.214, 8.191], [-6.804, 3.642, 8.191], [-9.525, 2.357, 8.191], [-12.247, 1.071, 8.191], [-14.968, -0.214, 8.191], [-17.69, -1.5, 8.191], [-20.412, -2.785, 8.191], [-4.082, 1.5, 8.191], [-1.361, 2.785, 8.191], [-6.804, 0.214, 8.191], [-9.525, -1.071, 8.191], [-12.247, 4.5, 8.191], [-14.968, 3.214, 8.191], [-17.69, 1.928, 8.191], [-20.412, 0.643, 8.191], [-5.443, 4.285, 7.047], [-2.722, 5.571, 7.047], [-8.165, 3.0, 7.047], [-10.886, 1.714, 7.047], [-13.608, 0.428, 7.047], [-16.329, -0.857, 7.047], [-19.051, -2.143, 7.047], [0.0, 0.0, 7.047]]}}, {"contact_thickness": "12 planes", "contact_strains": [-0.0156, -0.0334], "area_A2": 149.28, "weight": 0.5, "values": {"electron_barrier_eV": 0.805, "hole_barrier_eV": -0.154, "work_function_of_slab_underside_eV": 5.48, "vacuum_level_change_on_adding_sheet_eV": -0.838, "rigid_work_of_separation_J_per_m2": 0.748, "spacing_between_outer_planes_A": 1.995}, "largest_force_eV_per_A": 0.06, "structure_from_learned_potential": {"cell_A": [[0.0, 6.856, 0.0], [-21.772, -3.428, 0.0], [0.0, 0.0, 31.023]], "symbols": ["Te", "Pt", "Te", "Te", "Pt", "Te", "Te", "Pt", "Te", "Te", "Pt", "Te", "Te", "Pt", "Te", "Te", "Pt", "Te", "Te", "Pt", "Te", "Te", "Pt", "Te", "Te", "Pt", "Te", "Te", "Pt", "Te", "Te", "Pt", "Te", "O", "O", "O", "O", "O", "O", "O", "O", "O", "O", "O", "O", "O", "O", "O", "O", "O", "O", "O", "O", "O", "O", "O", "O", "Ru", "Ru", "Ru", "Ru", "Ru", "Ru", "Ru", "Ru", "Ru", "Ru", "Ru", "Ru", "Ru", "Ru", "Ru", "Ru", "O", "O", "O", "O", "O", "O", "O", "O", "O", "O", "O", "O", "O", "O", "O", "O", "O", "O", "O", "O", "O", "O", "O", "O", "O", "O", "O", "O", "O", "O", "O", "O", "Ru", "Ru", "Ru", "Ru", "Ru", "Ru", "Ru", "Ru", "Ru", "Ru", "Ru", "Ru", "Ru", "Ru", "Ru", "Ru", "O", "O", "O", "O", "O", "O", "O", "O", "O", "O", "O", "O", "O", "O", "O", "O", "O", "O", "O", "O", "O", "O", "O", "O", "O", "O", "O", "O", "O", "O", "O", "O", "Ru", "Ru", "Ru", "Ru", "Ru", "Ru", "Ru", "Ru", "Ru", "Ru", "Ru", "Ru", "Ru", "Ru", "Ru", "Ru", "O", "O", "O", "O", "O", "O", "O", "O", "O", "O", "O", "O", "O", "O", "O", "O", "O", "O", "O", "O", "O", "O", "O", "O", "O", "O", "O", "O", "O", "O", "O", "O", "Ru", "Ru", "Ru", "Ru", "Ru", "Ru", "Ru", "Ru", "Ru", "Ru", "Ru", "Ru", "Ru", "Ru", "Ru", "Ru", "O", "O", "O", "O", "O", "O", "O", "O"], "positions_A": [[-28.066, 3.559, 23.725], [-28.137, 5.828, 22.269], [-26.171, 4.672, 20.753], [-24.165, 3.32, 23.727], [-24.27, 5.669, 22.371], [-22.303, 4.54, 20.854], [-26.201, 6.989, 23.724], [-26.174, 9.21, 22.22], [-24.244, 7.96, 20.862], [-20.345, 3.339, 23.702], [-20.296, 5.626, 22.276], [-18.27, 4.506, 21.025], [-22.274, 6.809, 23.654], [-22.263, 9.074, 22.191], [-20.291, 7.851, 20.736], [-16.498, 3.411, 23.854], [-16.289, 5.716, 22.506], [-14.276, 4.573, 21.159], [-18.373, 6.788, 23.79], [-18.333, 9.041, 22.31], [-16.211, 7.986, 21.093], [-12.313, 3.498, 24.02], [-12.334, 5.796, 22.596], [-10.348, 4.709, 21.125], [-14.33, 6.881, 24.023], [-14.341, 9.185, 22.64], [-12.327, 8.116, 21.29], [-8.196, 3.524, 23.878], [-8.394, 5.859, 22.556], [-6.423, 4.722, 20.945], [-10.402, 7.02, 24.002], [-10.319, 9.274, 22.573], [-8.425, 8.084, 21.074], [-2.75, 5.661, 19.099], [0.056, -0.036, 19.078], [-5.444, 4.186, 19.126], [-8.209, 3.009, 19.049], [-10.921, 1.672, 18.992], [-13.58, 0.393, 19.234], [-16.284, -0.83, 18.972], [-19.03, -2.035, 19.137], [-0.533, 4.514, 17.853], [-19.53, 2.403, 17.823], [-3.24, 3.228, 17.859], [-5.986, 1.912, 17.817], [-8.701, 0.643, 17.838], [-11.419, -0.674, 17.847], [-14.098, -1.89, 17.836], [-16.849, 3.678, 17.859], [-2.201, 1.063, 17.843], [-21.256, -1.073, 17.854], [-4.964, -0.249, 17.821], [-7.656, 5.323, 17.856], [-10.381, 4.042, 17.798], [-13.119, 2.754, 17.888], [-15.782, 1.526, 17.854], [-18.521, 0.229, 17.82], [-1.356, 6.219, 17.794], [-20.399, -2.77, 17.793], [-4.099, 4.928, 17.796], [-6.825, 3.604, 17.804], [-9.543, 2.348, 17.808], [-12.312, 1.017, 17.863], [-14.894, -0.166, 17.866], [-17.663, -1.458, 17.78], [-1.364, 2.786, 17.715], [-20.406, 0.674, 17.816], [-4.099, 1.484, 17.812], [-6.83, 0.196, 17.702], [-9.537, -1.091, 17.724], [-12.252, 4.468, 17.706], [-14.967, 3.256, 17.718], [-17.667, 1.943, 17.709], [-2.722, 5.571, 16.518], [0.0, 0.0, 16.518], [-5.443, 4.285, 16.518], [-8.165, 3.0, 16.518], [-10.886, 1.714, 16.518], [-13.608, 0.428, 16.518], [-16.329, -0.857, 16.518], [-19.051, -2.143, 16.518], [-4.082, 1.5, 15.84], [-1.361, 2.785, 15.84], [-6.804, 0.214, 15.84], [-9.525, -1.071, 15.84], [-12.247, 4.5, 15.84], [-14.968, 3.214, 15.84], [-17.69, 1.928, 15.84], [-20.412, 0.643, 15.84], [-1.89, 0.441, 14.574], [-20.941, -1.702, 14.574], [-4.612, 6.012, 14.574], [-7.333, 4.726, 14.574], [-10.055, 3.441, 14.574], [-12.776, 2.155, 14.574], [-15.498, 0.87, 14.574], [-18.22, -0.416, 14.574], [-3.553, 3.844, 14.574], [-0.831, 5.13, 14.574], [-6.274, 2.558, 14.574], [-8.996, 1.273, 14.574], [-11.717, -0.013, 14.574], [-14.439, -1.298, 14.574], [-17.16, -2.584, 14.574], [-19.882, 2.987, 14.574], [-2.722, 2.143, 14.578], [0.0, 3.428, 14.578], [-5.443, 0.857, 14.578], [-8.165, -0.428, 14.578], [-10.886, -1.714, 14.578], [-13.608, 3.857, 14.578], [-16.329, 2.571, 14.578], [-19.051, 1.286, 14.578], [-2.722, 5.571, 14.578], [0.0, 0.0, 14.578], [-5.443, 4.285, 14.578], [-8.165, 3.0, 14.578], [-10.886, 1.714, 14.578], [-13.608, 0.428, 14.578], [-16.329, -0.857, 14.578], [-19.051, -2.143, 14.578], [-4.082, 1.5, 13.311], [-1.361, 2.785, 13.311], [-6.804, 0.214, 13.311], [-9.525, -1.071, 13.311], [-12.247, 4.5, 13.311], [-14.968, 3.214, 13.311], [-17.69, 1.928, 13.311], [-20.412, 0.643, 13.311], [-5.443, 4.285, 12.629], [-2.722, 5.571, 12.629], [-8.165, 3.0, 12.629], [-10.886, 1.714, 12.629], [-13.608, 0.428, 12.629], [-16.329, -0.857, 12.629], [-19.051, -2.143, 12.629], [0.0, 0.0, 12.629], [-3.251, 3.227, 11.367], [-0.53, 4.512, 11.367], [-5.973, 1.941, 11.367], [-8.694, 0.655, 11.367], [-11.416, -0.63, 11.367], [-14.137, -1.916, 11.367], [-16.859, 3.655, 11.367], [-19.58, 2.37, 11.367], [-4.914, -0.227, 11.367], [-2.192, 1.059, 11.367], [-7.635, 5.344, 11.367], [-10.357, 4.058, 11.367], [-13.078, 2.773, 11.367], [-15.8, 1.487, 11.367], [-18.521, 0.202, 11.367], [-21.243, -1.084, 11.367], [-4.082, 4.928, 11.36], [-1.361, 6.214, 11.36], [-6.804, 3.642, 11.36], [-9.525, 2.357, 11.36], [-12.247, 1.071, 11.36], [-14.968, -0.214, 11.36], [-17.69, -1.5, 11.36], [-20.412, -2.785, 11.36], [-4.082, 1.5, 11.36], [-1.361, 2.785, 11.36], [-6.804, 0.214, 11.36], [-9.525, -1.071, 11.36], [-12.247, 4.5, 11.36], [-14.968, 3.214, 11.36], [-17.69, 1.928, 11.36], [-20.412, 0.643, 11.36], [-5.443, 4.285, 10.078], [-2.722, 5.571, 10.078], [-8.165, 3.0, 10.078], [-10.886, 1.714, 10.078], [-13.608, 0.428, 10.078], [-16.329, -0.857, 10.078], [-19.051, -2.143, 10.078], [0.0, 0.0, 10.078], [-6.804, 0.214, 9.441], [-4.082, 1.5, 9.441], [-9.525, -1.071, 9.441], [-12.247, 4.5, 9.441], [-14.968, 3.214, 9.441], [-17.69, 1.928, 9.441], [-20.412, 0.643, 9.441], [-1.361, 2.785, 9.441], [-4.612, 6.012, 8.086], [-1.89, 0.441, 8.086], [-7.333, 4.726, 8.086], [-10.055, 3.441, 8.086], [-12.776, 2.155, 8.086], [-15.498, 0.87, 8.086], [-18.22, -0.416, 8.086], [-20.941, -1.702, 8.086], [-6.274, 2.558, 8.086], [-3.553, 3.844, 8.086], [-8.996, 1.273, 8.086], [-11.717, -0.013, 8.086], [-14.439, -1.298, 8.086], [-17.16, -2.584, 8.086], [-19.882, 2.987, 8.086], [-0.831, 5.13, 8.086], [-5.443, 0.857, 8.154], [-2.722, 2.143, 8.154], [-8.165, -0.428, 8.154], [-10.886, -1.714, 8.154], [-13.608, 3.857, 8.154], [-16.329, 2.571, 8.154], [-19.051, 1.286, 8.154], [0.0, 3.428, 8.154], [-5.443, 4.285, 8.154], [-2.722, 5.571, 8.154], [-8.165, 3.0, 8.154], [-10.886, 1.714, 8.154], [-13.608, 0.428, 8.154], [-16.329, -0.857, 8.154], [-19.051, -2.143, 8.154], [0.0, 0.0, 8.154], [-6.804, 0.214, 7.0], [-4.082, 1.5, 7.0], [-9.525, -1.071, 7.0], [-12.247, 4.5, 7.0], [-14.968, 3.214, 7.0], [-17.69, 1.928, 7.0], [-20.412, 0.643, 7.0], [-1.361, 2.785, 7.0]]}, "structure_after_dft": {"cell_A": [[0.0, 6.856, 0.0], [-21.772, -3.428, 0.0], [0.0, 0.0, 31.023]], "symbols": ["Te", "Pt", "Te", "Te", "Pt", "Te", "Te", "Pt", "Te", "Te", "Pt", "Te", "Te", "Pt", "Te", "Te", "Pt", "Te", "Te", "Pt", "Te", "Te", "Pt", "Te", "Te", "Pt", "Te", "Te", "Pt", "Te", "Te", "Pt", "Te", "O", "O", "O", "O", "O", "O", "O", "O", "O", "O", "O", "O", "O", "O", "O", "O", "O", "O", "O", "O", "O", "O", "O", "O", "Ru", "Ru", "Ru", "Ru", "Ru", "Ru", "Ru", "Ru", "Ru", "Ru", "Ru", "Ru", "Ru", "Ru", "Ru", "Ru", "O", "O", "O", "O", "O", "O", "O", "O", "O", "O", "O", "O", "O", "O", "O", "O", "O", "O", "O", "O", "O", "O", "O", "O", "O", "O", "O", "O", "O", "O", "O", "O", "Ru", "Ru", "Ru", "Ru", "Ru", "Ru", "Ru", "Ru", "Ru", "Ru", "Ru", "Ru", "Ru", "Ru", "Ru", "Ru", "O", "O", "O", "O", "O", "O", "O", "O", "O", "O", "O", "O", "O", "O", "O", "O", "O", "O", "O", "O", "O", "O", "O", "O", "O", "O", "O", "O", "O", "O", "O", "O", "Ru", "Ru", "Ru", "Ru", "Ru", "Ru", "Ru", "Ru", "Ru", "Ru", "Ru", "Ru", "Ru", "Ru", "Ru", "Ru", "O", "O", "O", "O", "O", "O", "O", "O", "O", "O", "O", "O", "O", "O", "O", "O", "O", "O", "O", "O", "O", "O", "O", "O", "O", "O", "O", "O", "O", "O", "O", "O", "Ru", "Ru", "Ru", "Ru", "Ru", "Ru", "Ru", "Ru", "Ru", "Ru", "Ru", "Ru", "Ru", "Ru", "Ru", "Ru", "O", "O", "O", "O", "O", "O", "O", "O"], "positions_A": [[-28.362, 3.719, 23.848], [-28.447, 5.98, 22.408], [-26.468, 4.823, 20.886], [-24.438, 3.518, 23.774], [-24.545, 5.865, 22.436], [-22.636, 4.807, 20.88], [-26.469, 7.144, 23.8], [-26.483, 9.39, 22.344], [-24.567, 8.159, 20.958], [-20.63, 3.56, 23.68], [-20.625, 5.879, 22.273], [-18.628, 4.74, 21.057], [-22.561, 7.056, 23.688], [-22.574, 9.304, 22.208], [-20.596, 8.099, 20.756], [-16.74, 3.641, 23.766], [-16.583, 5.927, 22.336], [-14.524, 4.746, 21.096], [-18.635, 7.029, 23.701], [-18.624, 9.274, 22.253], [-16.555, 8.226, 20.95], [-12.679, 3.639, 23.993], [-12.626, 5.948, 22.596], [-10.622, 4.817, 21.23], [-14.705, 7.039, 23.894], [-14.63, 9.36, 22.536], [-12.572, 8.268, 21.286], [-8.511, 3.626, 24.027], [-8.666, 5.969, 22.684], [-6.795, 4.904, 21.112], [-10.69, 7.116, 24.064], [-10.616, 9.398, 22.678], [-8.705, 8.199, 21.214], [-2.808, 5.698, 19.085], [0.043, -0.051, 19.026], [-5.452, 4.187, 18.942], [-8.23, 3.067, 19.204], [-10.877, 1.716, 18.905], [-13.597, 0.392, 19.183], [-16.289, -0.832, 18.901], [-19.034, -2.083, 19.103], [-0.543, 4.508, 17.839], [-19.537, 2.393, 17.817], [-3.238, 3.231, 17.863], [-5.995, 1.896, 17.819], [-8.687, 0.67, 17.857], [-11.404, -0.642, 17.792], [-14.1, -1.892, 17.804], [-16.838, 3.671, 17.816], [-2.21, 1.045, 17.824], [-21.244, -1.089, 17.843], [-4.956, -0.246, 17.788], [-7.659, 5.308, 17.839], [-10.368, 4.071, 17.768], [-13.088, 2.764, 17.836], [-15.775, 1.512, 17.795], [-18.521, 0.211, 17.82], [-1.357, 6.207, 17.798], [-20.425, -2.791, 17.801], [-4.104, 4.923, 17.778], [-6.879, 3.568, 17.85], [-9.473, 2.404, 17.839], [-12.286, 1.04, 17.825], [-14.89, -0.166, 17.842], [-17.667, -1.475, 17.761], [-1.36, 2.768, 17.704], [-20.411, 0.66, 17.802], [-4.1, 1.487, 17.804], [-6.825, 0.181, 17.68], [-9.525, -1.064, 17.708], [-12.24, 4.492, 17.695], [-14.954, 3.241, 17.699], [-17.667, 1.93, 17.714], [-2.722, 5.571, 16.506], [0.0, 0.0, 16.506], [-5.443, 4.285, 16.506], [-8.165, 3.0, 16.506], [-10.886, 1.714, 16.506], [-13.608, 0.428, 16.506], [-16.329, -0.857, 16.506], [-19.051, -2.143, 16.506], [-4.082, 1.5, 15.829], [-1.361, 2.785, 15.829], [-6.804, 0.214, 15.829], [-9.525, -1.071, 15.829], [-12.247, 4.5, 15.829], [-14.968, 3.214, 15.829], [-17.69, 1.928, 15.829], [-20.412, 0.643, 15.829], [-1.89, 0.441, 14.572], [-20.941, -1.702, 14.572], [-4.612, 6.012, 14.572], [-7.333, 4.726, 14.572], [-10.055, 3.441, 14.572], [-12.776, 2.155, 14.572], [-15.498, 0.87, 14.572], [-18.22, -0.416, 14.572], [-3.553, 3.844, 14.572], [-0.831, 5.13, 14.572], [-6.274, 2.558, 14.572], [-8.996, 1.273, 14.572], [-11.717, -0.013, 14.572], [-14.439, -1.298, 14.572], [-17.16, -2.584, 14.572], [-19.882, 2.987, 14.572], [-2.722, 2.143, 14.571], [0.0, 3.428, 14.571], [-5.443, 0.857, 14.571], [-8.165, -0.428, 14.571], [-10.886, -1.714, 14.571], [-13.608, 3.857, 14.571], [-16.329, 2.571, 14.571], [-19.051, 1.286, 14.571], [-2.722, 5.571, 14.571], [0.0, 0.0, 14.571], [-5.443, 4.285, 14.571], [-8.165, 3.0, 14.571], [-10.886, 1.714, 14.571], [-13.608, 0.428, 14.571], [-16.329, -0.857, 14.571], [-19.051, -2.143, 14.571], [-4.082, 1.5, 13.303], [-1.361, 2.785, 13.303], [-6.804, 0.214, 13.303], [-9.525, -1.071, 13.303], [-12.247, 4.5, 13.303], [-14.968, 3.214, 13.303], [-17.69, 1.928, 13.303], [-20.412, 0.643, 13.303], [-5.443, 4.285, 12.628], [-2.722, 5.571, 12.628], [-8.165, 3.0, 12.628], [-10.886, 1.714, 12.628], [-13.608, 0.428, 12.628], [-16.329, -0.857, 12.628], [-19.051, -2.143, 12.628], [0.0, 0.0, 12.628], [-3.251, 3.227, 11.364], [-0.53, 4.512, 11.364], [-5.973, 1.941, 11.364], [-8.694, 0.655, 11.364], [-11.416, -0.63, 11.364], [-14.137, -1.916, 11.364], [-16.859, 3.655, 11.364], [-19.58, 2.37, 11.364], [-4.914, -0.227, 11.364], [-2.192, 1.059, 11.364], [-7.635, 5.344, 11.364], [-10.357, 4.058, 11.364], [-13.078, 2.773, 11.364], [-15.8, 1.487, 11.364], [-18.521, 0.202, 11.364], [-21.243, -1.084, 11.364], [-4.082, 4.928, 11.36], [-1.361, 6.214, 11.36], [-6.804, 3.642, 11.36], [-9.525, 2.357, 11.36], [-12.247, 1.071, 11.36], [-14.968, -0.214, 11.36], [-17.69, -1.5, 11.36], [-20.412, -2.785, 11.36], [-4.082, 1.5, 11.36], [-1.361, 2.785, 11.36], [-6.804, 0.214, 11.36], [-9.525, -1.071, 11.36], [-12.247, 4.5, 11.36], [-14.968, 3.214, 11.36], [-17.69, 1.928, 11.36], [-20.412, 0.643, 11.36], [-5.443, 4.285, 10.072], [-2.722, 5.571, 10.072], [-8.165, 3.0, 10.072], [-10.886, 1.714, 10.072], [-13.608, 0.428, 10.072], [-16.329, -0.857, 10.072], [-19.051, -2.143, 10.072], [0.0, 0.0, 10.072], [-6.804, 0.214, 9.457], [-4.082, 1.5, 9.457], [-9.525, -1.071, 9.457], [-12.247, 4.5, 9.457], [-14.968, 3.214, 9.457], [-17.69, 1.928, 9.457], [-20.412, 0.643, 9.457], [-1.361, 2.785, 9.457], [-4.612, 6.012, 8.088], [-1.89, 0.441, 8.088], [-7.333, 4.726, 8.088], [-10.055, 3.441, 8.088], [-12.776, 2.155, 8.088], [-15.498, 0.87, 8.088], [-18.22, -0.416, 8.088], [-20.941, -1.702, 8.088], [-6.274, 2.558, 8.088], [-3.553, 3.844, 8.088], [-8.996, 1.273, 8.088], [-11.717, -0.013, 8.088], [-14.439, -1.298, 8.088], [-17.16, -2.584, 8.088], [-19.882, 2.987, 8.088], [-0.831, 5.13, 8.088], [-5.443, 0.857, 8.163], [-2.722, 2.143, 8.163], [-8.165, -0.428, 8.163], [-10.886, -1.714, 8.163], [-13.608, 3.857, 8.163], [-16.329, 2.571, 8.163], [-19.051, 1.286, 8.163], [0.0, 3.428, 8.163], [-5.443, 4.285, 8.163], [-2.722, 5.571, 8.163], [-8.165, 3.0, 8.163], [-10.886, 1.714, 8.163], [-13.608, 0.428, 8.163], [-16.329, -0.857, 8.163], [-19.051, -2.143, 8.163], [0.0, 0.0, 8.163], [-6.804, 0.214, 7.021], [-4.082, 1.5, 7.021], [-9.525, -1.071, 7.021], [-12.247, 4.5, 7.021], [-14.968, 3.214, 7.021], [-17.69, 1.928, 7.021], [-20.412, 0.643, 7.021], [-1.361, 2.785, 7.021]]}}], "notes_on_the_results": {"known_limit": "For monolayer PtTe₂ on RuO₂(110), the barriers depend on where in the sheet its HSE06 edges are lined up. If r²SCAN+rVV10's potential is read at the face that is away from the contact, in place of the innermost atoms, the electron barrier is about 0.12 eV lower, and the hole barrier as much higher, which is 18% of the sheet's gap. Which reading is the better is untested here, so that is an uncertainty, and not a correction. Both come from the same runs of our DFT code, and differ because the contact doesn't shift the potential evenly through the sheet.", "notes": ["in the second cell, the atoms of the sheet's lowest plane lie from 1.71 to 2.24 Å over the contact's top plane, and the barriers are means over places that differ by up to 0.58 eV", "a negative hole barrier means that there is none, and its size is overstated, by up to 0.33 eV, since in the slab's own method, which has no spin–orbit coupling, that band begins to fill so much later", "some of the sheet's atoms lie about a bond's length from the contact's, so mixed states may lie in its gap"]}, "run_times": ["starting structure from the learned potential PET-MAD, 2 runs (177 to 225 atoms): 242 to 243 s each on 16 vCPUs (AMD EPYC).", "r²SCAN+rVV10 relaxation in our DFT code, 2 runs (177 to 225 atoms): 3,515 to 5,510 s each on 60 vCPUs (AMD EPYC, Intel Xeon).", "r²SCAN+rVV10 single point in our DFT code, 2 runs (177 to 225 atoms): 437 to 701 s each on 60 vCPUs (AMD EPYC, Intel Xeon).", "r²SCAN+rVV10 single points on the whole and its two parts in our DFT code, 2 runs (177 to 225 atoms): 371 to 2,088 s each on 60 vCPUs (AMD EPYC, Intel Xeon)."]}